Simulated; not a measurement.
{"material": "amorphous Zr₅₀Bi₃₉Nb₁₁ oxide", "nominal_atomic_percent": {"Bi": 13.64, "Nb": 3.85, "O": 65.03, "Zr": 17.48}, "how_its_cells_were_made": "The learned potential PET-MAD-S 1.6 cooled 6 melts of about 103 atoms (starting temperature 4000 to 4500 K) at 89 to 99 K/ps, with its pressure corrected to DFT's, to 45% of their starting temperature, and then to 300 K in a few ps. VASP, in r²SCAN+rVV10 without spin, then relaxed each glass's atoms and volume at 0 K. Springs kept the hot anions from pairing. So fast a quench leaves more disorder than a real glass has, and the composition may really crystallise or unmix.", "cell": "Number 2 of 6. One cell's values scatter about the glass's.", "atoms_in_the_cell": {"Bi": 14, "Nb": 4, "O": 67, "Zr": 18}, "structure": {"method": "A learned potential's quench, last relaxed in r²SCAN+rVV10 by our DFT code.", "cubic_cell_side_angstrom": 11.257, "positions_angstrom": {"Bi": [[0.45, 10.78, 4.76], [5.93, 2.65, 1.13], [3.8, 1.27, 10.2], [10.25, 9.55, 1.27], [2.17, 3.05, 1.96], [4.07, 1.16, 5.08], [9.49, 1.26, 6.81], [3.7, 7.08, 1.48], [2.31, 10.37, 1.51], [8.01, 9.45, 5.17], [5.31, 4.26, 7.95], [1.56, 7.96, 9.87], [10.44, 6.03, 0.44], [1.15, 6.34, 5.43]], "Nb": [[2.39, 4.5, 10.18], [3.63, 4.53, 4.58], [6.18, 10.01, 1.66], [10.64, 8.62, 7.12]], "O": [[10.07, 1.23, 10.14], [6.8, 4.75, 9.85], [6.22, 6.29, 6.87], [0.56, 5.81, 10.06], [7.12, 0.48, 1.24], [7.01, 10.33, 9.17], [7.77, 10.07, 3.08], [2.75, 11.03, 4.12], [10.03, 3.16, 7.78], [0.16, 6.85, 7.41], [0.63, 4.44, 6.36], [0.24, 0.91, 7.8], [9.74, 0.98, 1.68], [3.95, 3.48, 10.1], [5.02, 7.23, 11.01], [2.73, 2.98, 5.48], [7.36, 3.87, 7.12], [8.74, 7.9, 7.28], [5.16, 10.81, 3.14], [3.89, 1.83, 1.13], [6.7, 2.18, 3.22], [4.15, 8.37, 8.24], [1.47, 3.6, 8.67], [3.09, 5.96, 9.46], [3.14, 8.69, 5.8], [6.87, 6.04, 1.7], [4.18, 3.78, 3.0], [4.87, 10.72, 6.29], [8.2, 2.62, 11.16], [7.22, 5.05, 4.58], [10.03, 4.14, 10.28], [7.84, 1.57, 8.61], [4.56, 6.24, 4.2], [4.86, 10.35, 0.33], [1.01, 9.52, 6.95], [6.75, 7.75, 9.26], [2.36, 4.86, 0.85], [3.11, 5.83, 6.28], [5.1, 3.79, 5.65], [8.94, 2.69, 4.44], [1.73, 4.82, 3.92], [7.0, 8.87, 0.37], [1.9, 10.29, 9.2], [10.75, 8.71, 9.2], [0.49, 10.19, 2.74], [9.59, 10.29, 7.81], [9.49, 0.05, 4.58], [6.98, 1.19, 5.99], [2.63, 0.76, 6.74], [4.93, 2.09, 7.92], [2.9, 8.62, 0.19], [9.87, 5.38, 5.14], [10.3, 8.91, 5.27], [0.49, 10.51, 0.14], [2.79, 8.63, 2.81], [9.07, 5.49, 8.19], [5.39, 8.3, 2.51], [1.14, 2.61, 0.07], [5.89, 1.45, 10.45], [5.72, 8.34, 5.11], [0.27, 7.85, 0.56], [8.88, 7.12, 10.69], [4.53, 10.78, 8.85], [0.13, 2.03, 5.29], [9.2, 10.21, 10.6], [8.09, 7.43, 4.59], [10.78, 3.57, 2.29]], "Zr": [[6.88, 6.48, 10.97], [8.49, 8.76, 9.29], [8.2, 5.97, 6.34], [11.15, 10.87, 9.37], [5.29, 9.08, 9.92], [4.18, 9.34, 4.12], [3.04, 10.11, 7.44], [8.38, 3.59, 9.13], [1.36, 2.44, 6.91], [10.39, 2.54, 0.42], [10.67, 3.74, 4.34], [6.09, 0.53, 7.76], [6.5, 6.68, 3.59], [6.97, 3.08, 5.07], [11.0, 4.92, 8.27], [4.55, 7.31, 6.51], [7.98, 0.66, 10.51], [8.39, 0.89, 3.1]]}}, "density": {"method": "The volume that VASP's r²SCAN+rVV10 gave after the learned potential's quench.", "known_error": "It was 4% from the measured density (root mean square) in 45 oxide glasses and dense films.", "g_per_cm3": 7.0}, "thermal_conductivity": {"method": "Calculated by the harmonic theory of Allen and Feldman, in r²SCAN+rVV10 without spin, by our plane-wave PAW DFT code. That relaxed the cell's atoms again at its volume, to 0.003 eV/Å, and found its force constants by perturbation theory, at 500 eV and Γ. They were interpolated to 4×4×4 wavevectors, with the long-ranged forces of the Born charges. A mode's diffusivity sums its couplings to the others by the heat flux, and we gave that sum's delta function a Gaussian's standard deviation of 0.99 meV, which is four spacings of the lower half of the modes. The modes have Bose–Einstein statistics, and the structure is frozen at every temperature. Anharmonicity, the long free paths of sound waves, any electrons' heat and a film's interfaces are left out.", "known_error": "It usually reads low, and it failed its check on films. For about 55 bulk oxide glasses at room temperature, it gave a median 0.8 of the measured value, and 0.65 to 1.1 for eight in ten. About a quarter of those were measured as diffusivities, which we multiplied by our own heat capacities. For 19 oxide and nitride films the median was 0.8 too, but that range was 0.5 to 1.6, and it predicted the changes between one laboratory's films no better than assuming none. In–Zn and In–Ga–Zn oxides read 0.45 to 0.75, and no oxide of Hf or Zr could be checked. Other temperatures are nearly unchecked, and the cold values can be much lower still, as Si₃N₄'s was at 100 K.", "at_300_k_w_per_m_k": 0.782, "along_x_y_and_z_at_300_k_w_per_m_k": [0.809, 0.767, 0.771], "by_temperature_w_per_m_k": {"100 K": 0.372, "150 K": 0.533, "200 K": 0.648, "250 K": 0.727, "300 K": 0.782, "400 K": 0.848, "500 K": 0.884, "600 K": 0.905}}, "dielectric_response": {"method": "Perturbation theory in r²SCAN+rVV10 by our DFT code, on a shifted 2×2×2 mesh, with the ions' part from the harmonic modes at Γ. One soft mode can dominate that part in a cell.", "known_error": "These weren't themselves checked against measurements. In 356 oxide cells both constants were a median 2% above those of a method in VASP, whose static constant erred by about 25% against measured oxides. That one was 1.6 to 1.8 times too high for five of nine films with much La or Zr, and only 0.4 to 0.6 of the four highest measured constants, those of Nb₂O₅, SrTa₂O₆, LaLuO₃ and a bismuth borate.", "electronic_dielectric_constant": 5.2, "static_dielectric_constant": 34.9, "mean_born_charges_e": {"Bi": 4.34, "Nb": 6.06, "O": -2.69, "Zr": 5.28}}, "run_times": ["r²SCAN+rVV10 relaxation, perturbation theory with a field and Allen–Feldman sums in our DFT code (103 atoms): 728 s on 16 vCPUs (AMD EPYC)."]}